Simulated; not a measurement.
{"material": "Pbam Y₄C₅(010) on R-3m Bi(01-15)", "family": "joints between two conductors", "design": {"substrate": "Bi", "film": "Y4C5", "fit": 1}, "method": "One abrupt interface between two stoichiometric slabs in vacuum, at 0 K, with the film strained to the substrate. Indices are on the axes of each space group's standard setting. Each crystal was relaxed beforehand in r²SCAN+rVV10 in VASP. The learned potential PET-MAD ranked its faces and endings, and with D3 chose the arrangement, and but for magnetic metals and some other magnets set the film's thinning and inner displacements and each slab's far face, which DFT holds as they are. r²SCAN+rVV10 in our DFT code (PAW, 480 eV, dipole correction) relaxed up to 6 Å on each side of the interface, and the same atoms of each slab alone, for up to three pairs of endings. The values are those of the pair with the highest work of separation less the cost of its two cuts, which is the potential's less what the bare slabs gain in DFT.", "check_against_measurements": {"summary": "The works were compared with published values for 30 pairs. The 6 pairs of solid elements, whose values rest on estimated surface energies, were 0.27 J/m² off (root mean square), but the 24 of a metal on a carbide, nitride or boride, mostly measured as liquid drops and then raised by 28% (the median by which the solid metals' calculated surface energies exceed their liquids' measured surface tensions), were 1.3 J/m² too high on average, and their differences hardly beat predicting none (1.15 against 1.26 J/m²). The work functions of 41 faces, nearly all of elements, were 0.31 eV off, and 0.11 eV too low on average. Works between other compounds, and the distance, are unchecked. About a fifth of the library was added after this comparison: most of its magnets, ordered alloys and semimetals, every crystal of over 24 atoms, and those with Pr, Nd or a noble gas.", "properties": {"work of separation": {"bar": "missed, with an error in a change of 1.18 J/m², against a bar of 0.45 and 1.44 for predicting no change", "least_change_taken_as_resolved": "1.45 J/m²"}, "contact potential": {"bar": "missed, with an error in a change of 0.41 eV, against a bar of 0.30 and 0.82 for predicting no change", "least_change_taken_as_resolved": "0.45 eV"}}}, "warnings": ["Nothing tests how far the two crystals would react in time, or whether this interface could be grown. Other faces, endings or oxygen contents can give very different values."], "caution": "Some of these results are doubtful; see the notes after them.", "substrate": {"formula": "Bi", "space_group": "R-3m", "lattice_lengths_A": [4.524, 4.524, 12.052], "face": "(01-15)", "cells_in_the_ending": 1, "outer_planes_before_relaxing": "Bi, Bi at 0.7 Å, Bi at 2.1 Å, Bi at 2.7 Å", "bare_work_function_eV": 3.96}, "film": {"formula": "Y4C5", "space_group": "Pbam", "lattice_lengths_A": [6.567, 11.939, 3.661], "face": "(010)", "cells_in_the_ending": 1, "outer_planes_before_relaxing": "Y, C at 0.5 Å, Y at 1.0 Å, C at 2.4 Å", "on_the_relaxed_bare_face": "each element's outermost atom lies at a depth of 0.0 Å for Y and 0.4 Å for C", "note": "The lattice lengths are the unstrained crystal's, and the bare levels the strained film's.", "bare_work_function_eV": 3.09}, "fit": "4 cells of Y₄C₅(010) on 3 of Bi(01-15), with [102] along [31-4-1], in 104.0 Å² and 108 atoms; the film is strained by +4.7% and +3.3% in the plane and −1.3% along its normal", "values": {"work_of_separation_J_per_m2": 1.46, "shortest_distance_across_A": 2.33, "contact_potential_eV": -0.87}, "standard_errors": {}, "definitions": {"work_of_separation_J_per_m2": "The energy to part the interface into two relaxed slabs, with the film still strained.", "shortest_distance_across_A": "The shortest distance between an atom of the substrate and one of the film.", "contact_potential_eV": "The film's work function less the substrate's, on the bare faces that join."}, "search": ["the learned potential PET-MAD, with D3's dispersion, relaxed 32 placings of 2 pairs of endings, and has a work of separation of 1.46 J/m² for this one", "Bi ends, before relaxing and in one cell of its face, in Bi, Bi at 0.7 Å, Bi at 2.1 Å, Bi at 2.7 Å", "Y₄C₅ ends, before relaxing and in one cell of its face, in Y, C at 0.5 Å, Y at 1.0 Å, C at 2.4 Å"], "other_endings": ["in the same DFT with Y₄C₅ ending in C, Y at 0.5 Å, C at 0.9 Å, C at 1.3 Å, which ranks 0.41 J/m² behind: contact potential −0.48 eV and work of separation 0.97 J/m², with a bare work function of 3.48 eV for Y₄C₅ and Y–Bi nearest across (its joined cell's furthest atom, of C, moved 1.41 Å; less sure, for a rearranged joined cell)"], "bonding": "shortest distance across 2.33 Å (C–Bi, the film's atom first); contacts within 1.17 times their covalent radii and 0.7 Å of both atoms' shortest: C–Bi 1.9 per nm² at 2.33–2.34 Å, Y–Bi 20.2 per nm² at 3.20–3.93 Å", "structure": {"cell_A": [[-6.786, -7.666, 0.0], [6.786, -7.666, 0.0], [0.0, 0.0, 35.84]], "symbols": "Bi Bi Bi Bi Bi Bi Bi Bi Bi Bi Bi Bi Bi Bi Bi Bi Bi Bi Bi Bi Bi Bi Bi Bi Bi Bi Bi Bi Bi Bi Bi Bi Bi Bi Bi Bi C Y C C Y C Y C Y C Y C C Y C Y C Y C Y C C Y C Y C Y C Y C C Y C Y C Y C Y C C Y C Y C Y C Y C C Y C Y C Y C Y C C Y C Y C Y C Y C C Y C Y C Y", "substrate_atoms": 36, "positions_from_the_learned_potential_A": [[-2.27, -4.13, 6.62], [-0.01, -5.98, 7.45], [-0.01, -0.91, 8.56], [-2.27, -2.79, 9.33], [-0.01, -5.3, 10.51], [-2.27, -7.22, 11.28], [4.77, -9.55, 12.57], [-0.08, -4.04, 13.54], [-1.07, -7.65, 14.69], [5.15, -7.57, 14.87], [-0.09, -1.3, 17.23], [-2.8, -4.91, 17.04], [2.25, -4.13, 6.62], [4.52, -5.98, 7.45], [-2.27, -8.58, 8.56], [2.25, -2.79, 9.33], [4.52, -5.3, 10.51], [2.26, -7.22, 11.28], [-4.54, -9.84, 13.04], [-2.26, -11.83, 13.47], [1.88, -6.62, 14.82], [-3.95, -8.85, 15.94], [3.99, -4.79, 16.96], [0.26, -4.57, 16.89], [-0.01, -11.8, 6.62], [-4.53, -5.98, 7.45], [2.25, -8.58, 8.56], [-0.01, -10.45, 9.33], [-4.53, -5.3, 10.51], [-0.01, -14.88, 11.28], [-0.24, -9.72, 12.64], [2.29, -11.18, 13.53], [-5.5, -6.38, 14.71], [-0.16, -8.81, 17.36], [2.7, -9.38, 16.01], [0.26, -12.63, 17.26], [-1.27, -6.8, 29.22], [-2.66, -4.9, 28.32], [2.43, -6.81, 27.66], [-0.91, -6.82, 27.99], [0.76, -4.9, 27.53], [3.39, -6.81, 26.74], [-1.31, -6.82, 25.54], [0.38, -4.9, 25.16], [1.96, -6.82, 24.67], [-2.23, -6.82, 23.23], [-0.31, -4.9, 22.75], [1.36, -6.81, 22.34], [-1.99, -6.81, 21.92], [3.09, -4.93, 21.59], [1.15, -6.83, 21.03], [-1.45, -6.83, 19.63], [3.67, -4.92, 19.33], [2.15, -6.9, 18.75], [-1.27, -10.64, 29.22], [-2.66, -8.73, 28.32], [2.43, -10.65, 27.66], [-0.91, -10.65, 27.99], [0.76, -8.73, 27.53], [3.39, -10.64, 26.74], [-1.31, -10.66, 25.54], [0.38, -8.74, 25.16], [1.96, -10.66, 24.67], [-2.23, -10.67, 23.24], [-0.3, -8.74, 22.75], [1.36, -10.66, 22.38], [-2.01, -10.68, 21.94], [3.1, -8.73, 21.66], [1.1, -10.66, 21.08], [-1.46, -10.66, 19.66], [3.64, -8.72, 19.4], [2.12, -10.58, 18.88], [5.52, -6.8, 29.22], [4.13, -4.9, 28.32], [-4.35, -6.81, 27.66], [5.87, -6.82, 27.99], [0.76, -12.57, 27.53], [-3.4, -6.81, 26.74], [5.47, -6.82, 25.54], [0.38, -12.57, 25.16], [-4.83, -6.82, 24.67], [4.58, -6.82, 23.21], [-0.3, -12.58, 22.75], [-5.42, -6.83, 22.37], [4.8, -6.82, 21.9], [-3.7, -4.92, 21.6], [-5.61, -6.87, 21.06], [5.31, -6.87, 19.59], [-3.09, -4.91, 19.36], [-4.62, -6.98, 18.83], [-1.27, -2.97, 29.22], [4.13, -8.73, 28.32], [2.43, -2.98, 27.66], [-0.91, -2.99, 27.99], [0.76, -1.07, 27.53], [-3.4, -10.64, 26.74], [-1.31, -2.99, 25.54], [0.38, -1.07, 25.16], [1.96, -2.99, 24.67], [-2.23, -3.0, 23.24], [-0.3, -1.08, 22.75], [1.36, -3.0, 22.38], [-2.02, -3.0, 21.93], [-3.67, -8.75, 21.69], [1.14, -2.99, 21.08], [-1.49, -2.98, 19.65], [-3.09, -8.75, 19.43], [2.18, -2.9, 18.88]], "relaxed_positions_A": [[-2.27, -4.13, 6.62], [-0.01, -5.98, 7.45], [-0.01, -0.91, 8.56], [-2.27, -2.79, 9.33], [-0.01, -5.3, 10.51], [-2.27, -7.22, 11.28], [4.74, -9.55, 12.59], [-0.11, -4.03, 13.53], [-1.15, -7.6, 14.66], [5.01, -7.55, 14.93], [-0.1, -1.25, 17.25], [-2.87, -4.93, 17.05], [2.25, -4.13, 6.62], [4.52, -5.98, 7.45], [-2.27, -8.58, 8.56], [2.25, -2.79, 9.33], [4.52, -5.3, 10.51], [2.26, -7.22, 11.28], [-4.53, -9.9, 12.86], [-2.21, -11.75, 13.46], [1.84, -6.58, 14.85], [-4.08, -8.8, 15.76], [3.99, -4.77, 17.02], [0.23, -4.58, 16.95], [-0.01, -11.8, 6.62], [-4.53, -5.98, 7.45], [2.25, -8.58, 8.56], [-0.01, -10.45, 9.33], [-4.53, -5.3, 10.51], [-0.01, -14.88, 11.28], [-0.2, -9.66, 12.58], [2.27, -11.24, 13.43], [-5.65, -6.39, 14.56], [-0.22, -8.78, 17.37], [2.56, -9.37, 15.93], [0.28, -12.63, 17.18], [-1.27, -6.8, 29.25], [-2.66, -4.9, 28.35], [2.42, -6.81, 27.69], [-0.92, -6.82, 28.01], [0.75, -4.9, 27.56], [3.38, -6.81, 26.76], [-1.32, -6.82, 25.56], [0.37, -4.9, 25.19], [1.95, -6.82, 24.7], [-2.16, -6.81, 23.23], [-0.27, -4.9, 22.8], [1.39, -6.82, 22.35], [-1.98, -6.8, 21.93], [3.12, -4.91, 21.59], [1.16, -6.81, 21.05], [-1.44, -6.79, 19.64], [3.65, -4.9, 19.34], [2.13, -6.9, 18.76], [-1.27, -10.63, 29.25], [-2.66, -8.73, 28.35], [2.42, -10.65, 27.69], [-0.92, -10.65, 28.01], [0.75, -8.73, 27.56], [3.38, -10.64, 26.76], [-1.32, -10.65, 25.56], [0.37, -8.74, 25.19], [1.95, -10.66, 24.7], [-2.2, -10.67, 23.25], [-0.26, -8.73, 22.81], [1.38, -10.65, 22.39], [-1.99, -10.68, 21.95], [3.14, -8.73, 21.67], [1.13, -10.66, 21.09], [-1.45, -10.64, 19.66], [3.65, -8.71, 19.37], [2.13, -10.57, 18.87], [5.51, -6.8, 29.25], [4.12, -4.9, 28.35], [-4.36, -6.81, 27.69], [5.87, -6.82, 28.01], [0.75, -12.57, 27.56], [-3.41, -6.81, 26.76], [5.46, -6.82, 25.56], [0.37, -12.57, 25.19], [-4.83, -6.82, 24.7], [4.64, -6.81, 23.21], [-0.27, -12.57, 22.79], [-5.39, -6.83, 22.38], [4.8, -6.8, 21.9], [-3.66, -4.91, 21.62], [-5.62, -6.83, 21.08], [5.32, -6.86, 19.58], [-3.11, -4.88, 19.37], [-4.63, -6.96, 18.85], [-1.27, -2.97, 29.25], [4.12, -8.73, 28.35], [2.42, -2.98, 27.69], [-0.92, -2.98, 28.01], [0.75, -1.07, 27.56], [-3.41, -10.64, 26.76], [-1.32, -2.99, 25.56], [0.37, -1.07, 25.19], [1.95, -2.99, 24.7], [-2.2, -3.0, 23.24], [-0.26, -1.07, 22.8], [1.38, -2.99, 22.39], [-2.0, -2.99, 21.94], [-3.62, -8.74, 21.71], [1.19, -2.98, 21.09], [-1.47, -2.96, 19.64], [-3.08, -8.72, 19.42], [2.17, -2.86, 18.86]], "largest_force_eV_per_A": 0.035}, "notes_on_the_results": {"warnings": ["Bi has few states at its Fermi level, which its faces, strain or doping can therefore move, and it's calculated without spin–orbit coupling.", "The joined cell has rearranged, moving an atom of Bi in Bi by 2.1 Å, and another search could end elsewhere.", "In the joined cell, through much of the slab of Bi, some distances between neighbours have changed by about 0.7 Å beyond any strain, so it may no longer have the structure that is named."]}, "run_times": ["structure search with the learned potential PET-MAD and D3 (108 atoms): 376 s on 16 vCPUs (AMD EPYC).", "r²SCAN+rVV10 relaxation of a slab in our DFT code, 7 runs (36 to 108 atoms): 48 to 981 s each on 16 vCPUs (Intel Xeon).", "r²SCAN+rVV10 single point of a slab in our DFT code, 2 runs (108 atoms): 257 to 338 s each on 60 vCPUs (Intel Xeon).", "r²SCAN+rVV10 single point of a slab in our DFT code, 3 runs (36 to 72 atoms): 113 to 181 s each on 16 vCPUs (Intel Xeon)."]}